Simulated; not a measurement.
{"material": "AlN with Sc on 33.3% of the cation sites, as a (0001) film at +3% biaxial strain", "series": ["AlN with n Sc on cation sites, in a cell of 48 formula units, as a film at +3% strain: the number n changes", "AlN with 16 Sc on cation sites, in a cell of 48 formula units, as a film: the strain changes", "AlN with 16 X on cation sites, in a cell of 48 formula units, as a film at +3% strain: the element X changes"], "method": "Plane-wave PAW DFT in our DFT code, with static nuclei, in a neutral periodic cell of 48 formula units, Al32Sc16N48. Structures were searched with the learned potential PET-MAD, which also proposed the steps, and relaxed on r²SCAN+rVV10's forces at the k-point (¼, ¼, ¼). Values in r²SCAN, PBEsol and LDA are each relaxed again in that functional, on its own lattice, and HSE06's are single points on the r²SCAN+rVV10 structures. Energies, gaps and charges are taken on four k-points that include Γ, after a search for lower electronic states, which also tries spin in the main method, and in the others if the gap is narrow. A gap is between the last filled and the first empty level there, a defect's included. The smooth cutoff is centred at 570 eV, or 510 eV in HSE06. The film is a bulk cell with no surfaces, whose plane is held at this strain from the same composition's stress-free wurtzite phase (positive is tensile). Its height is free. The cations are in one fixed quasi-random arrangement. Coordinations are Hoppe's effective ones, with their weighted bond lengths. The layered structure is the wurtzite's own cell, relaxed with each column's mean buckling held at zero, so it needn't be a minimum. Two cells' levels are lined up by the mean electrostatic potential at their N atoms. There is no vibrational, surface or interface energy.", "known_errors": ["The checks against measurements give mean differences, for r²SCAN+rVV10 unless another method is named. Our marks were set beforehand. A value's is in brackets, and changes between compositions or stresses have to be within 50% of their size, with 80% going the right way.", "The lattice constant a, against AlScN and GaScN films: 0.8% off on 13 values (mark 1%); the changes are 31% off; 9 of 9 go the right way. This met our marks.", "The ratio c/a, against AlScN, AlBN, GaScN and ZnMgO films: 0.9% off on 20 values (mark 1.5%); the changes are 33% off; 12 of 12 go the right way. This met our marks.", "The HSE06 gap, against AlScN, AlBN, AlYN and ZnMgO films: 12% off on 13 values (mark 10%); the changes are 39% off; 7 of 8 go the right way. This missed our marks.", "The dopant's share past which rock salt is lower than wurtzite, against where it first appears in films: 33% off on 4 values (mark 25%). This missed our marks. It's 49% against 35 to 40% in AlScN, 37% against 58% in ZnMgO, and 19% against 30% in AlCrN.", "Other dopants weren't checked, nor the effects of vacancies or strain.", "VASP's r²SCAN+rVV10 differs by 1% on 7 energies (of 339 meV per formula unit on average).", "In undoped crystals, on 33 energies (of 350 meV per formula unit on average), the differences from the RPA are 3% for r²SCAN+rVV10, 5% for r²SCAN, 9% for PBEsol, 6% for LDA and 4% for HSE06.", "A doped cell's stress-free phases are searched twice, the second time harder. So a lower form may remain.", "Another quasi-random arrangement of the dopants changed 36 energies between phases by 5% on average, and 27 meV per formula unit at most."], "energy_over_the_wurtzite_phase_meV_per_formula_unit": {"layered hexagonal (held flat)": {"r²SCAN+rVV10": 65.3, "r²SCAN": 76.3, "PBEsol": 34.1, "LDA": 24.7, "HSE06": 65.5, "methods_agree_on_the_sign": "yes"}}, "lowest_of_these": {"r²SCAN+rVV10": "wurtzite", "r²SCAN": "wurtzite", "PBEsol": "wurtzite", "LDA": "wurtzite", "HSE06": "wurtzite"}, "changes": {"from": "AlN with Sc on 33.3% of the cation sites, as a (0001) film at 0% biaxial strain", "the layered hexagonal (held flat) phase's energy over the wurtzite phase's, in meV per formula unit": {"r²SCAN+rVV10": -163.5, "r²SCAN": -164.6, "PBEsol": -151.3, "LDA": -152.0, "HSE06": -161.9, "methods_agree_on_the_sign": "yes"}, "the wurtzite phase's gap, in eV": {"r²SCAN+rVV10": -0.83, "r²SCAN": -0.78, "PBEsol": -0.89, "LDA": -0.97, "HSE06": -0.85, "methods_agree_on_the_sign": "yes"}, "the wurtzite phase's last filled and first empty levels, in eV": {"HSE06": [0.58, -0.26]}}, "phases": {"wurtzite": {"search": "PET-MAD relaxed 17 starts, of which 17 kept this phase, and r²SCAN+rVV10 refined 1.", "r²SCAN+rVV10": {"a_A": 3.359, "c_A": 4.772, "c_over_a": 1.42, "mean_u": 0.4169, "least_and_most_buckling_of_a_column_A": [0.18, 0.49], "volume_per_cation_site_A3": 23.32, "by_element": {"Al": {"coordination": 4.0, "bond_A": 1.926, "bader_charge_e": 2.49}, "Sc": {"coordination": 4.2, "bond_A": 2.109, "bader_charge_e": 1.9}, "N": {"coordination": 3.8, "bond_A": 1.969, "bader_charge_e": -2.29}}, "mean_stress_in_the_plane_GPa": 7.2}, "r²SCAN": {"a_A": 3.361, "c_A": 4.803}, "PBEsol": {"a_A": 3.366, "c_A": 4.715}, "LDA": {"a_A": 3.343, "c_A": 4.645}, "gap_eV": {"r²SCAN+rVV10": 2.87, "r²SCAN": 2.97, "PBEsol": 2.3, "LDA": 2.17, "HSE06": 3.73}}, "layered hexagonal (held flat)": {"r²SCAN+rVV10": {"a_A": 3.359, "c_A": 4.357, "c_over_a": 1.297, "mean_u": 0.5, "least_and_most_buckling_of_a_column_A": [0.0, 0.0], "volume_per_cation_site_A3": 21.29, "by_element": {"Al": {"coordination": 4.2, "bond_A": 1.937, "bader_charge_e": 2.51}, "Sc": {"coordination": 4.7, "bond_A": 2.086, "bader_charge_e": 1.87}, "N": {"coordination": 4.3, "bond_A": 1.979, "bader_charge_e": -2.3}}, "mean_stress_in_the_plane_GPa": -8.9}, "r²SCAN": {"a_A": 3.361, "c_A": 4.369}, "PBEsol": {"a_A": 3.366, "c_A": 4.34}, "LDA": {"a_A": 3.343, "c_A": 4.293}, "gap_eV": {"r²SCAN+rVV10": 1.78, "r²SCAN": 1.8, "PBEsol": 1.38, "LDA": 1.32, "HSE06": 2.59}, "last_filled_and_first_empty_levels'_shifts_from_the_wurtzite_phase_eV": {"HSE06": [0.83, -0.32]}}}, "r²SCAN+rVV10_structure_of_the_wurtzite_phase": {"cell_A": [[10.078, 0.0, 0.0], [0.0, 11.637, 0.0], [0.0, 0.0, 9.544]], "fractional_positions": {"Al": "0.9984 0.0107 0.0046; 0.1653 0.2429 0.0040; 0.9973 0.1605 0.2556; 0.9938 0.0075 0.5062; 0.1515 0.2542 0.5035; 0.9944 0.1708 0.7549; 0.1631 0.4125 0.7574; 0.9922 0.6715 0.2602; 0.1562 0.9246 0.2564; 0.9905 0.4948 0.5113; 0.9953 0.6691 0.7447; 0.1586 0.9224 0.7526; 0.3325 0.1683 0.2637; 0.5071 0.4068 0.2645; 0.5112 0.2465 0.5033; 0.3411 0.4952 0.0101; 0.5025 0.7466 0.0007; 0.5109 0.9193 0.2598; 0.5148 0.7499 0.5068; 0.5056 0.9109 0.7484; 0.8334 0.2452 0.0043; 0.6702 0.1600 0.2591; 0.6738 0.9981 0.5083; 0.8330 0.2492 0.5051; 0.6755 0.1653 0.7507; 0.8300 0.4123 0.7556; 0.6586 0.4962 0.0020; 0.8369 0.9206 0.2601; 0.6782 0.5020 0.5062; 0.8285 0.7508 0.5089; 0.6727 0.6667 0.7572; 0.8401 0.9228 0.7483", "Sc": "0.1590 0.4112 0.2342; 0.9962 0.4997 0.9809; 0.1617 0.7557 0.9948; 0.1572 0.7553 0.4900; 0.3339 0.9991 0.9969; 0.5013 0.2525 0.9949; 0.3361 0.9965 0.4864; 0.3280 0.1666 0.7310; 0.5049 0.4185 0.7328; 0.3383 0.6721 0.2405; 0.3288 0.4939 0.4825; 0.3341 0.6672 0.7398; 0.6707 0.9996 0.9905; 0.8307 0.4121 0.2413; 0.8349 0.7579 0.9885; 0.6708 0.6676 0.2404", "N": "0.9962 0.0027 0.2045; 0.1645 0.2305 0.2044; 0.9936 0.1676 0.4540; 0.1430 0.4119 0.4524; 0.9995 0.0085 0.7028; 0.1460 0.2570 0.7017; 0.9987 0.1722 0.9538; 0.1801 0.4079 0.9664; 0.9939 0.5173 0.1982; 0.1531 0.7599 0.2256; 0.9812 0.6573 0.4641; 0.1486 0.9300 0.4535; 0.9971 0.4976 0.7188; 0.1534 0.7591 0.7152; 0.9987 0.6688 0.9410; 0.1525 0.9301 0.9530; 0.3372 0.0009 0.2303; 0.5021 0.2437 0.2210; 0.3307 0.1826 0.4690; 0.5197 0.4101 0.4683; 0.3340 0.9843 0.7107; 0.5159 0.2410 0.7050; 0.3238 0.1707 0.9500; 0.4983 0.4261 0.9517; 0.3467 0.4882 0.2214; 0.5050 0.7663 0.1994; 0.3467 0.6762 0.4685; 0.5213 0.9100 0.4589; 0.3165 0.4921 0.7006; 0.5187 0.7505 0.7052; 0.3411 0.6586 0.9750; 0.5017 0.9016 0.9458; 0.6709 0.9998 0.2129; 0.8336 0.2333 0.2033; 0.6718 0.1617 0.4591; 0.8325 0.4126 0.4628; 0.6711 0.9999 0.7103; 0.8333 0.2502 0.7038; 0.6781 0.1714 0.9479; 0.8166 0.4069 0.9592; 0.6528 0.4906 0.2014; 0.8449 0.7631 0.2089; 0.6718 0.6649 0.4601; 0.8360 0.9174 0.4622; 0.6851 0.5090 0.7047; 0.8322 0.7551 0.7124; 0.6592 0.6583 0.9611; 0.8497 0.9298 0.9446"}}, "run_times": ["one phase's search with PET-MAD, and its r²SCAN+rVV10 relaxations in our DFT code (96 atoms): 167 s on 4 vCPUs (AMD EPYC).", "one phase's search with PET-MAD, and its r²SCAN+rVV10 relaxations in our DFT code (96 atoms): 138 s on 8 vCPUs (AMD EPYC).", "one phase's r²SCAN+rVV10 relaxations in our DFT code as a clamped film, with starts and steps from PET-MAD (96 atoms): 156 s on 4 vCPUs (AMD EPYC).", "one route's r²SCAN+rVV10 relaxations and elastic bands in our DFT code, with starts and steps from PET-MAD (96 atoms): 771 s on 8 vCPUs (AMD EPYC).", "r²SCAN+rVV10 single points in our DFT code, with a search for lower electronic states and Bader charges (96 atoms): 223 s on 16 vCPUs (AMD EPYC).", "the phases, bands and saddle relaxed again in r²SCAN, in our DFT code, with steps from PET-MAD (96 atoms): 370 s on 8 vCPUs (AMD EPYC).", "r²SCAN single points in our DFT code, with a search for lower electronic states (96 atoms): 103 s on 16 vCPUs (AMD EPYC).", "the phases, bands and saddle relaxed again in PBEsol, in our DFT code, with steps from PET-MAD (96 atoms): 397 s on 8 vCPUs (AMD EPYC).", "PBEsol single points in our DFT code, with a search for lower electronic states (96 atoms): 21 s on 16 vCPUs (AMD EPYC).", "the phases, bands and saddle relaxed again in LDA, in our DFT code, with steps from PET-MAD (96 atoms): 369 s on 8 vCPUs (AMD EPYC).", "LDA single points in our DFT code, with a search for lower electronic states (96 atoms): 33 s on 16 vCPUs (AMD EPYC).", "HSE06 single points in our DFT code, with a search for lower electronic states (96 atoms): 31 s on one H200."]}